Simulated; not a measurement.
{"reaction": "VO(OH)3 → VO(OH)2 + OH", "what": "Loss of OH from trihydroxooxovanadium as a radical, in the gas", "ligands": {"OH": "hydroxo"}, "about": "Each species is calculated as one uncharged molecule in vacuum, in its lowest form found, whatever its form in a real solid, liquid or vapour. Molecules are chosen to fill series, and some have never been made.", "series": ["Loss of OH from MO(OH)3 as a radical, in the gas", "Loss of X from V(O)X3 as a radical, in the gas"], "method": {"program": "The DFT code, in Gaussian basis sets, with all electrons and scalar relativity (X2C).", "structures": "Shapes, conformers and spins were searched with the learned potential OrbMol-v2. The lowest few of each spin were then relaxed in PBE0-D3(BJ), which also gave the harmonic vibrations. That used x2c-TZVPPall on C and H, and the energies' basis on other atoms.", "energies": "Single points on those structures, each with a search for lower electronic states, in x2c-TZVPPall (quadruple zeta from K on) with added diffuse functions, and with no counterpoise correction. Open shells are unrestricted, and so is a singlet where that lowers it. Each species has the spin that is lowest in ωB97M-V, which is the main method. ωB97M(2) is a double hybrid. Its second-order term can fail badly for a partly filled d shell, above all in the first row.", "CCSD(T)": "On restricted Hartree–Fock orbitals, in x2c-TZVPPall, plus MP2's change on going to x2c-QZVPPall with added diffuse functions. Hf to Hg instead have cc-pwCVTZ-PP and cc-pwCVQZ-PP, with core potentials. The valence is correlated, with any shells just under it, and the rest is frozen. It isn't extrapolated to a complete basis.", "thermal_terms": "An ideal gas at 1 bar, of rigid rotors with PBE0-D3(BJ)'s unscaled harmonic vibrations. The entropy of modes under about 100 cm⁻¹ is damped by Grimme's formula. Only one conformer counts, so entropies and free energies of floppy molecules are rough. All the methods share these terms, and the spin–orbit shift.", "charges_and_bond_orders": "Intrinsic charges and spin populations come from the DFT code's own form of intrinsic atomic orbitals, and bond orders are Wiberg–Mayer indices in similar orbitals.", "spin_orbit_coupling": "Only degenerate radicals' first-order lowering is counted, from their PBE0 orbitals, or for a free atom from the DFT code's built-in PBE atom."}, "check_against_measurements": "This reaction counts as unchecked, as the check had too few cases like it. On 30 measured transition metals' bond enthalpies (nearly all to F, Cl or methyl, and none of them to Zr or Hf), ωB97M-V is off by a mean of 18 kJ/mol (4.8%), and passes the marks that were set beforehand.", "check_of_the_search": "Of 139 random reactions that were searched again, with 2.5 times the effort and other random starts, 0 of 263 species and 2 of 32 saddles came out over 4 kJ/mol lower. The largest fall in a barrier was 41 kJ/mol (13%). The reaction enthalpies moved by a mean of 0.1 kJ/mol (0.04%). That leaves out 1 whose repeat hadn't ended.", "doubts": ["Some of these results are doubtful; see the notes after them."], "products_less_reactants": {"enthalpy_at_298_K_kJ_per_mol": {"ωB97M-V": 375.7, "PBE0-D3(BJ)": 382.0, "r²SCAN-D4": 420.3, "ωB97M(2)": 413.1, "CCSD(T)": 401.4}, "agreement": "The 5 values agree on its sign. They span 45 kJ/mol, or 12% of ωB97M-V's.", "its_parts_kJ_per_mol": {"ωB97M-V electronic energy": 386.9, "spin–orbit shift": -0.8, "PBE0-D3(BJ) zero-point energy": -16.4, "heating to 298 K": 6.0}, "PBE0-D3(BJ)_entropy_at_298_K_J_per_mol_K": 171, "ωB97M-V_Gibbs_energy_at_1_bar_kJ_per_mol": {"298 K": 325, "500 K": 291, "700 K": 258}, "D3(BJ)_dispersion's_part_of_PBE0's_value_kJ_per_mol": 4.2}, "the_broken_bond_in_PBE0-D3(BJ)": {"ligand": "OH", "distances_Å": {"V–O": 1.764}, "bond_order": 0.95, "relaxed_force_constant_N_per_m": 410, "ligand's_intrinsic_charge_e": -0.35, "ligand's_Bader_charge_e": -0.51, "electronic_energy_to_part_the_unrelaxed_fragments_kJ_per_mol": 422, "their_relaxation_afterwards_kJ_per_mol": {"the rest": -28, "the ligand": 0}}, "ceilings_on_the_rate": {"method": "A rough ceiling, as no path was searched: the equilibrium constant, times the rate at which the two products would rejoin if every collision of hard spheres 5 Å across did so, and at most kT/h. A barrier to rejoining, a change of spin or the need to line up makes the real rate lower, perhaps by powers of ten. It's the forward rate alone, in the high-pressure limit, so a small molecule at a reactor's pressure can be far slower, and a surface far faster. The rates aren't checked against measurements, and an error of 10 kJ/mol changes one 8-fold at 300 °C. The methods share their entropies, whose error can be tenfold too, and isn't in the spread.", "200 °C": {"log10_of_the_rate_per_s": {"ωB97M-V": -22.6, "PBE0-D3(BJ)": -23.3, "r²SCAN-D4": -27.5, "ωB97M(2)": -26.7, "CCSD(T)": -25.4}, "spread_across_methods_in_powers_of_ten": 4.9, "in_ωB97M-V": {"set_by": "the products' parting", "ΔH_kJ_per_mol": 376, "log10_of_the_prefactor_of_exp(−ΔH/RT)_per_s": 18.9}}, "300 °C": {"log10_of_the_rate_per_s": {"ωB97M-V": -15.4, "PBE0-D3(BJ)": -16.0, "r²SCAN-D4": -19.5, "ωB97M(2)": -18.8, "CCSD(T)": -17.8}, "spread_across_methods_in_powers_of_ten": 4.1, "in_ωB97M-V": {"set_by": "the products' parting", "ΔH_kJ_per_mol": 375, "log10_of_the_prefactor_of_exp(−ΔH/RT)_per_s": 18.7}}, "400 °C": {"log10_of_the_rate_per_s": {"ωB97M-V": -10.4, "PBE0-D3(BJ)": -10.9, "r²SCAN-D4": -13.9, "ωB97M(2)": -13.3, "CCSD(T)": -12.4}, "spread_across_methods_in_powers_of_ten": 3.5, "in_ωB97M-V": {"set_by": "the products' parting", "ΔH_kJ_per_mol": 374, "log10_of_the_prefactor_of_exp(−ΔH/RT)_per_s": 18.6}}}, "species": [{"species": "VO(OH)3", "name": "trihydroxooxovanadium", "formula": "H3O4V", "spin": "singlet", "starts_relaxed": {"by the learned potential": 32, "by DFT, until clearly higher": 4}, "in_PBE0-D3(BJ)": {"bonds_to_the_centre": [{"ligand": "O", "count": 1, "distances_Å": {"V–O": 1.556}, "bond_order": 2.07, "relaxed_force_constant_N_per_m": 901, "ligand's_intrinsic_charge_e": -0.5}, {"ligand": "OH", "count": 3, "distances_Å": {"V–O": 1.764}, "bond_order": 0.95, "relaxed_force_constant_N_per_m": 410, "ligand's_intrinsic_charge_e": -0.35}], "angles_degrees": {"O–V–O": [109, 110]}, "centre's_charge_e": {"intrinsic": 1.54, "Bader": 2.3}, "dipole_moment_D": 1.6, "highest_filled_level_eV": -9.21, "orbital_gap_eV": 6.94, "zero_point_energy_kJ_per_mol": 116.8, "entropy_at_298_K_J_per_mol_K": 327, "strongest_harmonic_infrared_bands_[cm⁻¹,km/mol]": [[381, 226], [653, 406], [813, 358], [1139, 210], [3908, 524]], "atoms_Å": "V 0.000 0.000 0.000; O -1.076 -0.899 -0.673; O -0.687 0.774 1.429; H -1.597 0.615 1.685; O 0.530 1.239 -1.139; H 0.161 1.284 -2.023; O 1.382 -0.988 0.477; H 1.393 -1.932 0.309"}}, {"species": "VO(OH)2", "name": "dihydroxooxovanadium", "formula": "H2O3V", "spin": "doublet", "⟨S²⟩_in_ωB97M-V": 0.758, "starts_relaxed": {"by the learned potential": 32, "by DFT, until clearly higher": 6}, "in_PBE0-D3(BJ)": {"bonds_to_the_centre": [{"ligand": "O", "count": 1, "distances_Å": {"V–O": 1.568}, "bond_order": 2.04, "relaxed_force_constant_N_per_m": 854, "ligand's_intrinsic_charge_e": -0.56}, {"ligand": "OH", "count": 2, "distances_Å": {"V–O": 1.779}, "bond_order": 0.92, "relaxed_force_constant_N_per_m": 390, "ligand's_intrinsic_charge_e": -0.42}], "angles_degrees": {"O–V–O": [119, 121]}, "centre's_charge_e": {"intrinsic": 1.41, "Bader": 2.01}, "centre's_intrinsic_spin_population": 1.12, "dipole_moment_D": 0.34, "highest_filled_level_eV": -7.25, "orbital_gap_eV": 4.79, "zero_point_energy_kJ_per_mol": 77.9, "entropy_at_298_K_J_per_mol_K": 315, "strongest_harmonic_infrared_bands_[cm⁻¹,km/mol]": [[502, 226], [532, 131], [819, 219], [1103, 259], [3925, 342]], "atoms_Å": "V 0.000 0.000 0.000; O -1.479 -0.123 -0.508; O 0.385 -0.435 1.681; H -0.214 -0.751 2.358; O 1.262 0.572 -1.116; H 1.162 0.830 -2.032"}}, {"species": "OH", "name": "hydroxyl radical", "formula": "HO", "smiles": "[OH]", "spin": "doublet", "⟨S²⟩_in_ωB97M-V": 0.753}], "notes_on_the_results": {"doubts": ["ωB97M-V's reaction energy is 26 kJ/mol below CCSD(T)'s 413 (both electronic), so the main value is unsure."]}, "run_times": ["search over shapes, conformers and spins, with the learned potential OrbMol-v2, 3 runs (2 to 8 atoms): 14 to 55 s each on 4 vCPUs (AMD EPYC, Intel Xeon).", "PBE0-D3(BJ) relaxations and vibrations, in the DFT code, 3 runs (2 to 8 atoms): 5 to 675 s each on 4 vCPUs (AMD EPYC).", "single points in four functionals, with PBE0's charges and bond orders, in the DFT code, 3 runs (2 to 8 atoms): 8 to 96 s each on 4 vCPUs (AMD EPYC).", "CCSD(T) in a triple-zeta basis, and MP2 in a quadruple-zeta one, in the DFT code, 2 runs (6 to 8 atoms): 53 to 106 s each on 8 vCPUs (AMD EPYC).", "CCSD(T) in a triple-zeta basis, and MP2 in a quadruple-zeta one, in the DFT code (2 atoms): 3 s on 4 vCPUs (AMD EPYC).", "PBE0-D3(BJ) single points of the two unrelaxed fragments, in the DFT code (6 atoms): 14 s on 4 vCPUs (AMD EPYC)."]}